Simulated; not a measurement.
{"formula": "RbBaScSi3O9", "space_group": "P2_1/c", "property": "refractive index and optical absorption", "method": {"name": "r²SCAN by independent particles, moved to HSE06's gap, without excitons, local fields, phonons or spin–orbit coupling", "program": "dft", "known_error": "In our tests on 54 crystals with direct gaps over 1.2 eV, it missed the refractive index measured below the gap by 3% on average, while Abbe numbers were about a quarter too high, and absorption near the edge was often only half the measured."}, "notes": ["The onsets share the error of HSE06's gap. In our tests on 19 crystals other than halides to which it gave over 6 eV, HSE06 missed the measured gap, mostly an edge of absorption, by 0.65 eV on average, and was usually too narrow.", "The remaining notes are on the crystal's structure and ground state.", "The gap in r²SCAN is typically 20 to 30% too narrow, by our tests."], "values": {"refractive_index_at_long_wavelengths": 1.68, "electronic_permittivity": 2.82, "refractive_index_at_589_nm": 1.69, "refractive_index_at_589_nm_by_polarisation": {"at 12° from c": 1.69, "at 43° from a": 1.69, "along b": 1.71}, "birefringence_at_long_wavelengths": 0.017, "birefringence_at_589_nm": 0.018, "abbe_number": 61, "onset_of_direct_absorption_at_1_per_μm_eV": 6.98, "onset_above_band_gap_eV": 0.48, "onset_of_direct_absorption_at_10_per_μm_eV": 7.31, "direct_absorption_at_589_nm_per_μm": 0, "efficiency_of_an_ideal_solar_cell_0.5_μm_thick_by_direct_absorption_percent": 0.0}, "structure": {"cell": {"a": 6.97, "b": 10.226, "c": 13.758, "beta": 120.36}, "sites": [["Rb", "4e", 0.1648, 0.0537, 0.4207], ["Ba", "4e", 0.1711, 0.0588, 0.9122], ["Sc", "4e", 0.4777, 0.5039, 0.7343], ["Si", "4e", 0.1155, 0.2482, 0.6229], ["Si", "4e", 0.2503, 0.7465, 0.816], ["Si", "4e", 0.3698, 0.7357, 0.058], ["O", "4e", 0.0092, 0.2478, 0.2067], ["O", "4e", 0.0998, 0.7149, 0.0048], ["O", "4e", 0.1939, 0.1072, 0.1107], ["O", "4e", 0.2408, 0.6297, 0.7364], ["O", "4e", 0.2793, 0.1275, 0.6536], ["O", "4e", 0.3014, 0.6069, 0.295], ["O", "4e", 0.4097, 0.706, 0.9498], ["O", "4e", 0.44, 0.6132, 0.5899], ["O", "4e", 0.4945, 0.1252, 0.352]], "relaxed_in": "r²SCAN", "starting_structure": "a measured one from the Crystallography Open Database"}, "ground_state": {"method": "r²SCAN", "program": "dft", "energy_above_hull_meV_per_atom": 0, "magnetic_order": "none"}, "notes_on_the_results": {"notes": ["Every transition is moved up by 1.01 eV, which makes the least direct gap 6.51 eV, as in HSE06. That is also its band gap, to within 0.02 eV.", "The transition across r²SCAN's least direct gap, at Γ, is forbidden or nearly so: its Kane energy 2|p|²/m is under 0.01 eV. The first transition at that point whose mean Kane energy is 1 eV or more lies 0.65 eV higher.", "Direct absorption that is under 1 per μm, but can still matter in a thick piece, begins at the least direct gap of 6.51 eV.", "Some polarisation reaches 1 per μm at 6.94 eV, and at 7.04 eV all of them do, a spread of 0.10 eV. The first polarisation lies along b and the last along c, 90° apart.", "Up to 14 eV, the mean ε₂, smoothed by 0.1 eV, has peaks of 1.9 at 7.6 eV, 3.2 at 9.7 eV and 3.3 at 10.4 eV."]}, "run_times": {"this_property": ["HSE06 single point with band energies (60 atoms, 8 k-points, bands at 5 k-points): 55 s on 32 vCPUs (AMD EPYC).", "r²SCAN single point with independent-particle optics (60 atoms, 24 k-points, 412 bands, k·p interpolation between the k-points): 83 s on 16 vCPUs (AMD EPYC).", "r²SCAN single point with independent-particle optics (60 atoms, 24 k-points, 1 k-point for the optics, 153 empty bands): 44 s on 16 vCPUs (AMD EPYC).", "Together these used 63 vCPU-minutes."]}}